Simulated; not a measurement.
{"formula": "NiPd7", "space_group": "Fm-3m", "property": "Bader charges", "method": {"name": "r²SCAN, with Bader's analysis of the density", "program": "our DFT code", "known_error": "In our tests on over 100 crystals, our DFT code's and VASP's mean charges of an element differed by 0.01 e in the median, and by about 0.3 e at most, in perchlorates, where our DFT code's match a calculation with all the electrons."}, "notes": ["Sites are numbered by element in the order of the structure's list, and are given only where an element's atoms differ by 0.05 e or more.", "A Bader charge is not an oxidation state: in a salt it's usually smaller, and in an alloy it also counts how the atoms share the space.", "Our own script averages the atoms' charges, and gives any maximum of the density on a bond between two like atoms of a non-metal or metalloid to those atoms.", "Electrons between the atoms, as in an electride, count as an atom's unless the density has a maximum there.", "The remaining notes are on the crystal's structure and ground state.", "r²SCAN can give a metal moments that are too large, or that the real one lacks, and can choose the wrong order."], "structure": {"cell": {"a": 7.757}, "sites": [["Ni", "4a", 0, 0, 0], ["Pd", "4b", 0.5, 0.5, 0.5], ["Pd", "24d", 0, 0.25, 0.25]], "relaxed_in": "r²SCAN", "starting_structure": "a calculated one from the Alexandria database"}, "values": {"mean_charges_e": {"Ni": 0.46, "Pd": -0.07}, "charges_of_unlike_sites_e": {"Pd1": -0.01, "Pd2": -0.08}, "mean_basin_volumes_Å3": {"Ni": 11.4, "Pd": 15.0}}, "ground_state": {"method": "r²SCAN", "program": "our DFT code", "energy_above_hull_meV_per_atom": 16, "magnetic_order": "ferromagnetic"}, "run_times": {"this_property": ["Our DFT code, r²SCAN single point with Bader charges (8 atoms, 9×9×9 k-mesh, spin-polarised): 4.1 min on 4 vCPUs (Intel Xeon)."]}}